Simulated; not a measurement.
{"formula": "LiCo2F6", "space_group": "P4_2nm", "property": "refractive index and optical absorption", "method": {"name": "r²SCAN+U by independent particles, moved to HSE06's gap, without excitons, local fields, phonons or spin–orbit coupling", "program": "dft", "known_error": "We have no test on magnets, and in our tests on 54 other crystals with direct gaps over 1.2 eV, it missed the refractive index measured below the gap by 3% on average."}, "notes": ["In a magnet one shift for all transitions is crude, and those within an ion's own shell, which colour many such crystals, are missing.", "The onsets share the error of HSE06's gap. In our tests on 44 magnetic insulators of 3d metals, HSE06 missed the measured gap, mostly an edge of absorption, by 0.7 eV on average, and was usually too wide.", "The remaining notes are on the crystal's structure and ground state.", "In our tests on five chlorides and bromides, the gap in r²SCAN with a U was up to 1.5 eV too narrow. We have tested no fluoride, whose gap may be several eV too narrow.", "r²SCAN+U can choose the wrong magnetic order, or give one to a crystal that really has none.", "With a U, an order of the d orbitals can distort a crystal far more than it really does."], "caution": "Some of these results are doubtful; see the notes after them.", "structure": {"cell": {"a": 4.599, "c": 9.215}, "sites": [["Li", "2a", 0, 0, 0], ["Co", "2a", 0, 0, 0.331], ["Co", "2a", 0, 0, 0.6636], ["F", "4c", 0.1946, 0.1946, 0.1699], ["F", "4c", 0.1957, 0.1957, 0.4903], ["F", "4c", 0.2109, 0.2109, 0.8303]], "relaxed_in": "r²SCAN+U (U = 2.3 eV on Co)", "starting_structure": "a guess, made by putting other elements into another crystal's structure, and relaxing or resizing it with learned potentials"}, "values": {"refractive_index_at_long_wavelengths": 1.66, "electronic_permittivity": 2.77, "refractive_index_at_589_nm": 1.66, "refractive_index_at_589_nm_by_polarisation": {"across c": 1.74, "along c": 1.49}, "birefringence_at_long_wavelengths": 0.011, "birefringence_at_589_nm": 0.248, "abbe_number": null, "onset_of_direct_absorption_at_1_per_μm_eV": 1.97, "onset_above_band_gap_eV": 0.08, "onset_of_direct_absorption_at_10_per_μm_eV": 3.0, "direct_absorption_at_589_nm_per_μm": 0.62, "efficiency_of_an_ideal_solar_cell_0.5_μm_thick_by_direct_absorption_percent": 11.0}, "ground_state": {"method": "r²SCAN+U", "program": "dft", "energy_above_hull_meV_per_atom": 0, "magnetic_order": "antiferromagnetic"}, "notes_on_the_results": {"notes": ["Every transition is moved up by 0.98 eV, which makes the least direct gap 1.97 eV, as in HSE06. The band gap in HSE06 is 1.89 eV, and without phonons nothing is absorbed between the two.", "The transition across r²SCAN+U's least direct gap, at M, is forbidden or nearly so: its Kane energy 2|p|²/m is under 0.01 eV. No transition at that point up to 3.0 eV higher has a mean Kane energy of 1 eV.", "Up to 9 eV, the mean ε₂, smoothed by 0.1 eV, has 7 peaks, of which the lowest in energy and the most prominent are 1.5 at 3.1 eV, 1.4 at 3.7 eV, 1.5 at 5.0 eV and 1.5 at 7.1 eV.", "Light of 589 nm lies above the direct gap, so the index there is the real part of a complex one, which we haven't tested and which can change fast with the wavelength. The mean index rises by 0.0070 from 656 to 486 nm, for an Abbe number of 94.6, which doesn't count, since the crystal absorbs at or near those wavelengths.", "Sunlight (AM1.5G) offers 17.3 mA/cm² above the band gap of 1.89 eV, of which a film 500 nm thick on a mirror, with no reflection at its front, absorbs 7.6 by direct transitions. With only the radiative loss of a perfect absorber with that gap, a film's efficiency would be 11.0%.", "The remaining notes are on the crystal's structure and ground state.", "The crystal's relaxation began in space group P4_2/mnm with 18 atoms in the primitive cell, and didn't keep that symmetry."]}, "run_times": {"this_property": ["HSE06 single point with band energies (18 atoms, 75 k-points, bands at 6 k-points, spin-polarised): 1.9 min on 16 vCPUs (Intel Xeon).", "r²SCAN+U single point with independent-particle optics (18 atoms, 192 k-points, 48-point k-mesh for the optics, 146 bands, k·p interpolation between the k-points, spin-polarised): 61 s on 16 vCPUs (Intel Xeon).", "r²SCAN+U single point with independent-particle optics (18 atoms, 192 k-points, 1 k-point for the optics, 43 empty bands, spin-polarised): 52 s on 16 vCPUs (Intel Xeon).", "Together these used 61 vCPU-minutes."]}}